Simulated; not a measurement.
{"formula": "RaPbF6", "space_group": "R-3", "property": "band gap", "method": {"name": "HSE06, without phonons or spin–orbit coupling, but for the values that name the coupling", "program": "dft"}, "notes": ["HSE06's band edges were sought on its k-mesh, at points where the ground state's bands lie at or near their edges, and where its own levels pointed to a narrower gap. So a place that symmetry doesn't fix is usually taken from those bands, and is only rough.", "The change that spin–orbit coupling makes to the gap is from HSE06 made self-consistent with it.", "Coordinates of k are in the reciprocal axes of the conventional cell.", "The remaining notes are on the crystal's structure and ground state.", "Nearly all the compounds of Ra from which the hull is built are copies of like elements' compounds, so a missing competing phase is likelier than usual."], "structure": {"cell": {"a": 7.591, "c": 7.655}, "sites": [["Ra", "3a", 0, 0, 0], ["Pb", "3b", 0, 0, 0.5], ["F", "18f", 0.0592, 0.2355, 0.6717]], "relaxed_in": "r²SCAN", "starting_structure": "a guess, made by putting other elements into another crystal's structure, with its cell estimated from like compounds, by learned potentials and a fit to DFT's volumes"}, "values": {"band_gap_eV": 5.37, "gap_type": "indirect", "valence_top_at": "near k = (0.18, 0.11, 0.81)", "conduction_bottom_at": "Γ", "least_direct_gap_eV": 5.53, "least_direct_gap_at": "Γ", "band_gap_with_spin_orbit_eV": 5.31, "least_direct_gap_with_spin_orbit_eV": 5.43}, "ground_state": {"method": "r²SCAN", "program": "dft", "energy_above_hull_meV_per_atom": 0, "band_gap_eV": 4.07, "band_gap_with_spin_orbit_eV": 4.04, "magnetic_order": "none"}, "notes_on_the_results": {"on_the_method": {"known_error": "In our tests on ten ionic halides to which it gave 4 to 6 eV, HSE06 was 1.1 to 2.6 eV narrower than the measured band gap."}}, "run_times": {"this_property": ["HSE06 single point with band energies, 2 runs (8 atoms, 54 k-points): 5 s (bands at 1 k-point) and 18 s (bands at 3 k-points) on 16 vCPUs.", "HSE06+SOC single point with band energies (8 atoms, 54 k-points, bands at 1 k-point): 3.9 min on 32 vCPUs (Intel Xeon).", "Together these used 2.2 vCPU-hours."]}}